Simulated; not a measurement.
{"formula": "Y2AgAu3", "space_group": "P-3m1", "property": "Bader charges", "method": {"name": "r²SCAN, with Bader's analysis of the density", "program": "our DFT code", "known_error": "In our tests on over 100 crystals, our DFT code's and VASP's mean charges of an element differed by 0.01 e in the median, and by about 0.3 e at most, in perchlorates, where our DFT code's match a calculation with all the electrons."}, "notes": ["Sites are numbered by element in the order of the structure's list, and are given only where an element's atoms differ by 0.05 e or more.", "A Bader charge is not an oxidation state: in a salt it's usually smaller, and in an alloy it also counts how the atoms share the space.", "Our own script averages the atoms' charges, and gives any maximum of the density on a bond between two like atoms of a non-metal or metalloid to those atoms.", "Electrons between the atoms, as in an electride, count as an atom's unless the density has a maximum there.", "The values leave out spin–orbit coupling."], "values": {"mean_charges_e": {"Y": 1.8, "Ag": -0.12, "Au": -1.16}, "charges_of_unlike_sites_e": {"Y1": 1.76, "Y2": 1.85, "Y3": 1.8, "Au1": -1.19, "Au2": -0.95, "Au3": -1.35}, "mean_basin_volumes_Å3": {"Y": 14.6, "Ag": 19.7, "Au": 26.2}}, "structure": {"cell": {"a": 4.968, "c": 11.934}, "sites": [["Y", "1a", 0, 0, 0], ["Y", "1b", 0, 0, 0.5], ["Y", "2d", "1/3", "2/3", 0.1907], ["Ag", "2d", "1/3", "2/3", 0.6763], ["Au", "2c", 0, 0, 0.2468], ["Au", "2d", "1/3", "2/3", 0.4363], ["Au", "2d", "1/3", "2/3", 0.932]], "relaxed_in": "r²SCAN", "starting_structure": "a calculated one from the Alexandria database"}, "ground_state": {"method": "r²SCAN", "program": "our DFT code", "energy_above_hull_meV_per_atom": 58, "magnetic_order": "none"}, "notes_on_the_results": {"notes": ["The remaining notes are on the crystal's structure and ground state.", "The crystal lies 58 meV per atom above another structure of this formula, one from OQMD in space group P4mm."]}, "run_times": {"this_property": ["Our DFT code, r²SCAN single point with Bader charges (12 atoms, 450 k-points): 27 s on 4 vCPUs (AMD EPYC)."]}}